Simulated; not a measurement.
{"formula": "Mg2Ag5Au5", "space_group": "C2/m", "property": "relaxed structure and formation energy", "method": {"name": "r²SCAN", "program": "dft", "known_error": "On alloys and other crystals with few anions or none in our tests, it missed measured formation enthalpies by 0.05 eV per atom and volumes by 1.5% on average. Its competing phases and elements may have used any of our builds. Put on one zero, their energies agreed within 0.13 meV per atom in nine of ten, but about one magnetic run in fifty ended in another state."}, "notes": ["A learned potential took the relaxation's first steps, and DFT finished it. No distortion of lower symmetry was looked for, except any that an order of spins or orbitals brings, so the crystal may be unstable against one.", "The values with spin–orbit coupling rest on a further run, with no atom moved. All the others leave it out.", "The hull is built from a list of measured and predicted phases of these elements, in the same method. Most of those were relaxed by a learned potential and then loosely by DFT, which in a few left the potential's cell as it was.", "In our tests the cohesive energies of 22 transition metals missed by 0.4 eV per atom on average, and a compound carries its elements' errors in proportion.", "The states at the Fermi level are averaged over about 0.1 eV.", "A label such as Ag1 counts that element's sites, in the structure's order.", "The formation energy is relative to hcp Mg, fcc Ag and fcc Au.", "Our list of phases has no other structure of this formula, so none was compared."], "values": {"formation_energy_eV_per_atom": -0.22, "energy_above_hull_meV_per_atom": 40, "cohesive_energy_eV_per_atom": 3.13, "band_gap_eV": 0.0, "states_at_fermi_level_per_eV_per_atom": 0.25, "unenhanced_sommerfeld_coefficient_mJ_per_K2_per_mol_of_atoms": 0.59, "density_g_per_cm3": 12.53, "volume_Å3_per_atom": 17.36, "magnetic_order": "none", "formation_energy_with_spin_orbit_eV_per_atom": -0.221, "band_gap_with_spin_orbit_eV": 0.0, "states_at_fermi_level_with_spin_orbit_per_eV_per_atom": 0.25, "dimensions_of_bonding": 3, "is_polar": false, "nearest_neighbours_Å": {"Ag–Au": 2.83, "Mg–Au": 2.83, "Ag–Ag": 2.87}, "neighbours": {"Mg": "5 Au at 2.83 to 2.93 Å and 7 Ag at 2.91 to 2.94 Å [cuboctahedron]", "Ag1": "6 Au (2 at 2.85 and 4 at 2.88 Å), 2 Ag at 2.90 Å and 4 Mg at 2.91 Å [cuboctahedron]", "Ag2": "3 Ag (1 at 2.87, 1 at 2.88 and 1 at 2.90 Å), 7 Au at 2.90 to 2.95 Å and 2 Mg at 2.93 Å [cuboctahedron]", "Ag3": "5 Au (1 at 2.83, 2 at 2.89 and 2 at 2.92 Å), 4 Ag (1 at 2.87, 1 at 2.88 and 2 at 2.93 Å) and 3 Mg (1 at 2.92 and 2 at 2.94 Å) [cuboctahedron]", "Au1": "8 Ag (4 at 2.89 and 4 at 2.93 Å), 2 Mg at 2.93 Å and 2 Au at 2.94 Å [cuboctahedron]", "Au2": "6 Ag at 2.83 to 2.95 Å, 2 Mg at 2.83 Å and 4 Au (1 at 2.94, 1 at 2.95 and 2 at 2.97 Å) [cuboctahedron]", "Au3": "2 Mg at 2.84 and 2.86 Å, 5 Ag (2 at 2.88, 2 at 2.90 and 1 at 2.94 Å) and 5 Au (3 at 2.95 and 2 at 2.97 Å) [cuboctahedron]"}, "lowest_mixture_of_other_formulas": [{"formula": "Ag3Au", "space_group": "Pm-3m", "share_of_atoms": 0.556, "formation_energy_eV_per_atom": -0.059, "structure_is_from": "the Materials Project"}, {"formula": "Mg2Au3", "space_group": "I4/mmm", "share_of_atoms": 0.37, "formation_energy_eV_per_atom": -0.533, "structure_is_from": "Alexandria"}, {"formula": "MgAu3", "space_group": "Cmcm", "share_of_atoms": 0.074, "formation_energy_eV_per_atom": -0.408, "structure_is_from": "the Materials Project"}], "energy_above_that_mixture_meV_per_atom": 40}, "structure": {"cell": {"a": 12.164, "b": 4.156, "c": 9.18, "beta": 116.12}, "sites": [["Mg", "4i", 0.4156, 0, 0.7536], ["Ag", "2a", 0, 0, 0], ["Ag", "4i", 0.0843, 0, 0.7499], ["Ag", "4i", 0.1644, 0, 0.4987], ["Au", "2d", 0, 0.5, 0.5], ["Au", "4i", 0.2443, 0, 0.252], ["Au", "4i", 0.3379, 0, 0.0055]], "relaxed_in": "r²SCAN", "before_relaxation": {"source": "a calculated one from the Alexandria database", "space_group": "C2/m", "cell": {"a": 12.269, "b": 4.183, "c": 9.332, "beta": 116.38}, "sites": [["Mg", "4i", 0.4156, 0, 0.753], ["Ag", "2a", 0, 0, 0], ["Ag", "4i", 0.084, 0, 0.75], ["Ag", "4i", 0.165, 0, 0.4989], ["Au", "2d", 0, 0.5, 0.5], ["Au", "4i", 0.245, 0, 0.2523], ["Au", "4i", 0.3377, 0, 0.0047]]}}, "notes_on_the_results": {"notes": ["No lower state came from starting with parallel spins."]}, "run_times": {"relaxation_and_ground_state": ["The learned potential PET-MAD, first guess at the structure, which DFT may not use (12 atoms): 16 s on 4 vCPUs (AMD EPYC).", "r²SCAN single point, 2 runs (12 atoms): 16 s (144 k-points, light settings) and 18 s (48 k-points, spin-polarised) on 4 vCPUs (AMD EPYC).", "r²SCAN single point, 3 runs (12 atoms): from 7 s (144 k-points, spin-polarised, light settings) to 19 s (480 k-points) on 16 vCPUs (AMD EPYC), summing to 36 s.", "r²SCAN relaxation, 2 runs (12 atoms): 15 s (200 k-points, 6 steps) and 24 s (480 k-points, 5 steps) on 16 vCPUs (AMD EPYC).", "r²SCAN single point with band energies (12 atoms, 240 k-points, bands at 315 k-points): 34 s on 16 vCPUs (Intel Xeon).", "r²SCAN single point with density of states (12 atoms, 108 k-points, 864-point k-mesh for the density of states): 26 s on 16 vCPUs (Intel Xeon).", "r²SCAN+SOC single point with density of states (12 atoms, 108 k-points, 864-point k-mesh for the density of states): 49 s on 16 vCPUs (AMD EPYC).", "Together these used 52 vCPU-minutes."]}}